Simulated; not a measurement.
{"what": "the O 1s XPS line, atom by atom", "series": ["the O 1s line in this stack, by the atom's bonds and depth, with typical atoms of the commonest and the most unlike bondings", "the core lines of SiO₂ on relaxed Si₀.₅Ge₀.₅(001) and of stacks of the same bonding, by the channel's share of Ge"], "stack": "SiO₂ on relaxed Si₀.₇₅Ge₀.₂₅(001)", "model": "The clean cell has 212 atoms and is 11.0 × 11.0 Å in the plane. It repeats 18 Å of Si₀.₇₅Ge₀.₂₅ and 12 Å of amorphous SiO₂, with no vacuum. In the plane the Si₀.₇₅Ge₀.₂₅ has r²SCAN's lattice constant (a = 5.495 Å). The alloy is ordered, but its atoms that bond to the film's anions are all Si, and those that bear H are Ge. Its band edges are those of a 16-atom cell of another order, which in r²SCAN lay within 0.06 eV (about 10% of the gap) of the mean of six random 64-atom ones. The film is one small, fully bonded network of about 2.3 g/cm³, which stands in for the glass. The channel's atoms with one, two and three bonds to O number 5, 2 and 1 at interface 1, and 4, 3 and 2 at interface 2. The cell has the bonds of a model of SiO₂ on relaxed Si₀.₅Ge₀.₅(001). That is one of 48 networks that were annealed by switching bonds under a model of springs, with four H atoms on chosen sorts of site. The learned potential PET-MAD relaxed the lowest, and r²SCAN chose among eight for a low energy, a clean gap, a small field in the channel and a usual density. The cell was aged until 47 anneals and pushes with PET-MAD proposed nothing that r²SCAN put 0.01 eV lower. r²SCAN then relaxed its atoms and its period. A real interface has many local structures, and this is only one. The alloy's order has two planes of pure Si and two of half Ge in turn, which a trend with depth will follow.", "method": "XPS binding energies by ΔSCF in VASP 6.6.1, with plane waves to 420 eV and PAW potentials, in the screened hybrid HSE06, the meta-GGA r²SCAN and the GGA PBEsol, each self-consistent. A binding energy is the total energy with one core electron taken from one atom, less the ground state's, with the atoms held. The valence electrons relax about the hole. The hole is spherical and has no spin, and the other core electrons are frozen, so there are no multiplets, spin–orbit splittings, satellites or widths. The structures were relaxed beforehand in our DFT code's HSE06. The runs have the one k-point (¼, ¼, ¼). The electron leaves the cell, and the hole's periodic images are removed by this study's own solution of Komsa and Pasquarello's model, with the layers' calculated optical permittivities. That leaves a lone hole at its nearest interface, with the thick layer on each side going on for ever, and with any layer of under 8.5 Å between them as it is. No layer has free carriers. The PAW files are Ge_d_GW, H, O and Si_GW. VASP's warning from BRMIX comes once, as a charged cell's run starts from neutral atoms' densities, and is harmless there. Where mixing didn't settle, a run went on by direct minimisation, and any error from FEXCP is that first try's.", "known_errors": "Against measurements, this study's HSE06 values (r²SCAN's at metals) were off on average by 0.32 eV (28.4%) in 55 shifts of atoms at interfaces or defects (with the right sign in 50 of the 51 of 0.3 eV or more), 0.33 eV (12.1%) in 16 shifts between layers (with the right sign in 16 of the 16 of 0.3 eV or more) and 0.42 eV (42% of a typical shift of 1 eV) in 38 lines counted from another element's or from a metal's Fermi level. Our marks are 25% with nine right signs in ten for each of the first two groups, and 0.5 eV for the third. By those, the first misses. Without GeO₂'s values, whose miss led us to change Ge's PAW file, the first group was 0.29 eV (26.6%) off, and the first misses. 49 more measured values have no calculated one. A measured peak's assignment to a bonding is itself often inferred, and some were measured on another shell, as Ga's and Ge's 3d. Of the shifts in the first two groups, O's 12 were 0.50 eV (32.1%) off. As a test of the frozen core, HSE06's shifts between gas molecules were set against all-electron ΔSCF in PySCF: O 1s was, on average over 15 shifts, 0.02 eV (1%) off. In r²SCAN, a cell of twice the area moved six shifts in three clean stacks by up to 0.04 eV (4% of a shift of 1 eV), and a 4 × 4 mesh of k-points by up to 0.01. A shift between two layers includes this model's interface dipole. Its error can only be judged from the band offsets, which have the functional's own error too.", "conventions": "A shift is positive where the binding energy is higher, and counts from a layer's mean line in the clean stack: O 1s from that of the amorphous SiO₂. A mean line is that of the layer's regular inner atoms, with their mean initial state and the mean screening of up to three of them. A shift's initial-state part is that of the core's Kohn–Sham level in the ground state, and its final-state part is the rest, which comes from how the hole is screened. Each binding energy is calculated as a difference from the same line in a gas, and put on an absolute scale by the measured O 1s at 539.9 eV in H₂O (as given in Huang, J. Chem. Theory Comput., 20, 7990, 2024). A shift uses no measured value. The valence edge of Si₀.₇₅Ge₀.₂₅ is its bulk's, at the layer's middle in the clean stack, in each functional's own bands, and a crystal's includes spin–orbit coupling. Its distance from this cell's last filled level is our DFT code's, with r²SCAN's for PBEsol. A measurement from the Fermi level is higher by that level's height over the edge. An IAO charge is an atom's charge in our DFT code's intrinsic atomic orbitals, in HSE06, without the hole. Atoms keep their numbers in the clean stack. A depth counts from the plane that divides two layers, which an interface's own atoms can lie on either side of. Both interfaces are relaxed Si₀.₇₅Ge₀.₂₅(001) under SiO₂.", "mean_lines": [{"line": "O 1s", "layer": "amorphous SiO₂", "inner_atoms": 32, "of_which_a_hole_counts_in_the_mean": 3, "shift_eV": "the zero", "O 1s binding energy from the valence edge of Si₀.₇₅Ge₀.₂₅, eV": {"HSE06": 532.67, "r²SCAN": 532.96, "PBEsol": 533.11}, "standard_deviation_of_their_initial_state_shifts_in_PBEsol_eV": 0.12, "slope_of_the_layer's_initial_state_shifts_along_z_in_PBEsol_eV_per_nm": -0.06, "part of the line that is screening by the other layers, in the continuum model, eV": -0.21}], "atoms_with_a_hole": [{"atom": "O153", "place": "5.5 Å into the amorphous SiO₂ from interface 1", "bonds_angstrom": {"Si134": 1.621, "Si135": 1.622}, "bond_angles_degrees": [142], "iao_charge": -0.91, "O 1s shift, eV": {"HSE06": 0.09, "r²SCAN": 0.09, "PBEsol": 0.08}, "parts_of_PBEsol's_shift_eV": {"initial_state": 0.16, "final_state": -0.08}}, {"atom": "O192", "place": "6.0 Å into the amorphous SiO₂ from interface 2", "bonds_angstrom": {"Si142": 1.599, "Si140": 1.6}, "bond_angles_degrees": [144], "iao_charge": -0.93, "O 1s shift, eV": {"HSE06": -0.06, "r²SCAN": -0.06, "PBEsol": -0.05}, "parts_of_PBEsol's_shift_eV": {"initial_state": -0.17, "final_state": 0.12}}, {"atom": "O176", "place": "5.8 Å into the amorphous SiO₂ from interface 2", "bonds_angstrom": {"Si120": 1.606, "Si130": 1.613}, "bond_angles_degrees": [164], "iao_charge": -0.92, "O 1s shift, eV": {"HSE06": -0.07, "r²SCAN": -0.05, "PBEsol": -0.07}, "parts_of_PBEsol's_shift_eV": {"initial_state": -0.02, "final_state": -0.05}}, {"atom": "O163", "place": "0.2 Å into the Si₀.₇₅Ge₀.₂₅ from interface 2", "bonds_angstrom": {"Si108": 1.612, "Si6": 1.621}, "bond_angles_degrees": [158], "iao_charge": -0.92, "O 1s shift, eV": {"HSE06": -1.38, "r²SCAN": -1.37, "PBEsol": -1.36}, "parts_of_PBEsol's_shift_eV": {"initial_state": -0.22, "final_state": -1.14}}], "agreement_of_the_functionals_on_those_shifts": {"margin": 0.1, "all methods": {"on_each_atom's_sign": {"agree": 1, "disagree": 0, "too_close_to_tell": 3}, "on_each_pair's_order": {"agree": 5, "disagree": 0, "too_close_to_tell": 1}}, "r²SCAN against HSE06": {"on_each_atom's_sign": {"agree": 1, "disagree": 0, "too_close_to_tell": 3}, "on_each_pair's_order": {"agree": 5, "disagree": 0, "too_close_to_tell": 1}, "mean_difference": 0.0075, "mean_absolute_difference_as_percent_of_the_mean_size": 1.9, "mean_absolute_difference_in_changes_between_atoms_as_percent_of_their_mean_size": 1.6}, "PBEsol against HSE06": {"on_each_atom's_sign": {"agree": 1, "disagree": 0, "too_close_to_tell": 3}, "on_each_pair's_order": {"agree": 5, "disagree": 0, "too_close_to_tell": 1}, "mean_difference": 0.005, "mean_absolute_difference_as_percent_of_the_mean_size": 2.5, "mean_absolute_difference_in_changes_between_atoms_as_percent_of_their_mean_size": 2.3}}, "PBEsol's initial-state shifts of all the O atoms, with no hole": [{"layer": "amorphous SiO₂", "bonded_to": "two Si", "atoms": 72, "mean_eV": -0.03, "range_eV": [-0.32, 0.25]}], "median minutes for one hole on 32 CPUs, with each functional starting from the last one's orbitals": {"PBEsol": 2.9, "r²SCAN": 3.9, "HSE06": 20.4}, "run_times": ["single points of the ground state in VASP, in PBEsol, then r²SCAN, then HSE06 (212 atoms): 1,857 s on 32 vCPUs (AMD EPYC).", "single points with a core hole in VASP, in PBEsol, then r²SCAN, then HSE06, 4 runs (212 atoms): 1,260 to 1,892 s each on 32 vCPUs (AMD EPYC, Intel Xeon)."]}